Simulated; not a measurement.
{"formula": "Ca2CrO4", "space_group": "Pna2_1", "property": "electric field gradients and quadrupole couplings", "method": {"name": "r²SCAN+U (U = 1 eV on Cr)", "program": "dft", "known_error": "In our tests on 74 crystals, none a known magnet or with a U, 83 quadrupole couplings lay typically 10% from the measured ones, but small ones can be far off, and in four salts with nearly degenerate d orbitals Fe's Mössbauer splittings were mostly 1.6 to 3 times too large."}, "notes": ["The gradients are for atoms at rest. Vzz is the tensor's principal value of largest size. A coupling is the size of eQVzz/h, for the isotope's tabulated quadrupole moment Q (Stone, IAEA, INDC(NDS)-0833, 2021). A site's number counts its element's sites in the structure's order.", "The gradients are those of the magnetic state, whose order, uneven filling of the orbitals or slight distortion can give a site a gradient or an asymmetry that the structure's symmetry forbids. Where it makes a site's atoms differ, the largest is given. An NQR line leaves out the hyperfine field of that order, which would split it.", "The remaining notes are on the crystal's structure and ground state.", "In our tests on oxides, the gap in r²SCAN with a U missed measured ones by 0.5 eV on average, and was about as often too wide as too narrow.", "r²SCAN+U can choose the wrong magnetic order, or give one to a crystal that really has none."], "caution": "Some of these results are doubtful; see the notes after them.", "structure": {"cell": {"a": 13.413, "b": 5.565, "c": 9.572}, "sites": [["Ca", "4a", 0.0481, 0.2228, 0], ["Ca", "4a", 0.1201, 0.1827, 0.3551], ["Ca", "4a", 0.1288, 0.7267, 0.7774], ["Ca", "4a", 0.2031, 0.6769, 0.1274], ["Cr", "4a", 0.0294, 0.2772, 0.6449], ["Cr", "4a", 0.2264, 0.6758, 0.4899], ["O", "4a", 0.0169, 0.0613, 0.7749], ["O", "4a", 0.0272, 0.457, 0.2128], ["O", "4a", 0.0474, 0.7832, 1.0001], ["O", "4a", 0.1217, 0.8568, 0.5307], ["O", "4a", 0.1474, 0.3736, 0.5796], ["O", "4a", 0.1911, 0.115, 0.1317], ["O", "4a", 0.1988, 0.4394, 0.9256], ["O", "4a", 0.2409, 0.4922, 0.3386]], "relaxed_in": "r²SCAN+U (U = 1 eV on Cr)", "starting_structure": "a calculated one from the Materials Project"}, "values": {"sites": {"Ca1": {"Vzz_1e21_V_per_m2": 4.02, "asymmetry": 0.82, "isotope": "43Ca", "quadrupole_coupling_size_MHz": 3.97, "highest_NQR_line_MHz": 0.79}, "Ca2": {"Vzz_1e21_V_per_m2": 3.35, "asymmetry": 0.24, "isotope": "43Ca", "quadrupole_coupling_size_MHz": 3.31, "highest_NQR_line_MHz": 0.705}, "Ca3": {"Vzz_1e21_V_per_m2": -2.37, "asymmetry": 0.64, "isotope": "43Ca", "quadrupole_coupling_size_MHz": 2.33, "highest_NQR_line_MHz": 0.479}, "Ca4": {"Vzz_1e21_V_per_m2": 2.55, "asymmetry": 0.68, "isotope": "43Ca", "quadrupole_coupling_size_MHz": 2.51, "highest_NQR_line_MHz": 0.512}, "Cr1": {"Vzz_1e21_V_per_m2": 3.09, "asymmetry": 0.7, "isotope": "53Cr", "quadrupole_coupling_size_MHz": 11.2, "highest_NQR_line_MHz": 6.04}, "Cr2": {"Vzz_1e21_V_per_m2": -5.21, "asymmetry": 0.97, "isotope": "53Cr", "quadrupole_coupling_size_MHz": 18.9, "highest_NQR_line_MHz": 10.8}, "O1": {"Vzz_1e21_V_per_m2": 3.34, "asymmetry": 0.88, "Vzz_axis": "towards a neighbouring Cr", "isotope": "17O", "quadrupole_coupling_size_MHz": 2.07, "highest_NQR_line_MHz": 0.557}, "O2": {"Vzz_1e21_V_per_m2": 4.39, "asymmetry": 0.09, "Vzz_axis": "towards a neighbouring Cr", "isotope": "17O", "quadrupole_coupling_size_MHz": 2.72, "highest_NQR_line_MHz": 0.814}, "O3": {"Vzz_1e21_V_per_m2": 4.21, "asymmetry": 0.68, "Vzz_axis": "towards a neighbouring Cr", "isotope": "17O", "quadrupole_coupling_size_MHz": 2.61, "highest_NQR_line_MHz": 0.727}, "O4": {"Vzz_1e21_V_per_m2": -6.4, "asymmetry": 0.44, "Vzz_axis": "at 89° to its shortest bond (to Cr)", "isotope": "17O", "quadrupole_coupling_size_MHz": 3.96, "highest_NQR_line_MHz": 1.15}, "O5": {"Vzz_1e21_V_per_m2": 5.31, "asymmetry": 0.22, "Vzz_axis": "at 15° to its shortest bond (to Cr)", "isotope": "17O", "quadrupole_coupling_size_MHz": 3.29, "highest_NQR_line_MHz": 0.976}, "O6": {"Vzz_1e21_V_per_m2": -6.18, "asymmetry": 0.6, "Vzz_axis": "at 87° to its shortest bond (to Cr)", "isotope": "17O", "quadrupole_coupling_size_MHz": 3.83, "highest_NQR_line_MHz": 1.08}, "O7": {"Vzz_1e21_V_per_m2": 4.33, "asymmetry": 0.46, "Vzz_axis": "towards a neighbouring Cr", "isotope": "17O", "quadrupole_coupling_size_MHz": 2.68, "highest_NQR_line_MHz": 0.774}, "O8": {"Vzz_1e21_V_per_m2": -5.62, "asymmetry": 0.52, "Vzz_axis": "at 89° to its shortest bond (to Cr)", "isotope": "17O", "quadrupole_coupling_size_MHz": 3.48, "highest_NQR_line_MHz": 0.996}}}, "ground_state": {"method": "r²SCAN+U", "program": "dft", "energy_above_hull_meV_per_atom": 28, "magnetic_order": "ferrimagnetic", "kind_of_order_is_decided_in_this_method": false}, "notes_on_the_results": {"notes": ["By Löwdin's projections, O4's p orbital along the axis of Vzz holds 1.76 electrons, and the two across it 1.60 each on average; O6's p orbital along the axis of Vzz holds 1.75 electrons, and the two across it 1.60 each on average; O8's p orbital along the axis of Vzz holds 1.75 electrons, and the two across it 1.61 each on average. These counts move charge from anions to cations, so they compare only between sites with like neighbours, and to about 0.03 electron. In our tests an imbalance of under 0.2 electron followed the gradient poorly.", "Where the asymmetry is near 1, Vzz's sign and axis say little.", "The remaining notes are on the crystal's structure and ground state.", "The magnetic order is undecided, since the lowest states are too close to rank with confidence.", "The electrons with a U may settle in several states, and this is the lowest that a search found in this cell."]}, "run_times": {"this_property": ["r²SCAN+U single point with electric field gradients (56 atoms, 60 k-points, spin-polarised): 7.3 min on 16 vCPUs (Intel Xeon).", "r²SCAN+U single point (56 atoms, 60 k-points, spin-polarised): 7.3 min on 16 vCPUs (Intel Xeon).", "Together these used 3.9 vCPU-hours."]}}